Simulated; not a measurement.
{"formula": "Sr4MgRe2O12", "space_group": "R-3m", "property": "point defect", "of": {"defect": "O vacancy", "site": ["O", "18h", 0.1591, 0.8409, 0.623]}, "method": {"name": "r²SCAN supercell at one k-point, searched from several starting structures in PBEsol, corrected for its size, and set against HSE06's band edges", "program": "VASP 6.6.1, with our DFT code for the band edges and the permittivity, and pydefect 0.10.1 for the correction", "known_error": "Seven anion vacancies' levels were 0.6 eV from measured ones on average; formation energies were 0.5 eV off for Schottky and Frenkel pairs, nearly all in halides, and a like calculation of neutral oxygen vacancies was 0.8 eV off."}, "notes": ["The band edges are HSE06's, by our DFT code, 3.2 eV apart. Aligned by the mean electrostatic potential, HSE06's valence-band top lies 0.72 eV below r²SCAN's, and its conduction-band bottom 0.30 eV above r²SCAN's, whose gap is 2.16 eV with the supercell's settings. These values leave out spin–orbit coupling, which narrows the ground state's gap by 0.04 eV. Unless it is said below, a deep level stays put while those edges move, so its depth changes by that edge's shift.", "The remaining notes are on the crystal's structure and ground state.", "The gap in r²SCAN is typically 20 to 30% too narrow, by our tests."], "caution": "Some of these results are doubtful; see the notes after them.", "structure": {"cell": {"a": 5.534, "c": 26.797}, "sites": [["Sr", "6c", 0, 0, 0.1324], ["Sr", "6c", 0, 0, 0.2915], ["Mg", "3a", 0, 0, 0], ["Re", "6c", 0, 0, 0.4206], ["O", "18h", 0.1591, 0.8409, 0.623], ["O", "18h", 0.1622, 0.8378, 0.4563]], "relaxed_in": "r²SCAN", "starting_structure": "a calculated one from the Materials Cloud three-dimensional crystals database, as copied in the data set Massive Atomic Diversity"}, "values": {"stable_charges": null, "transition_levels": null, "formation_energy_with_fermi_level_at_valence_band_top_eV": null, "formation_energy_with_fermi_level_in_mid_gap_eV": null}, "ground_state": {"method": "r²SCAN", "program": "our DFT code", "energy_above_hull_meV_per_atom": 0, "magnetic_order": "none"}, "notes_on_the_results": {"notes": ["Charges from +2 to 0 were calculated, in a supercell of 57 atoms whose images lie 9.5 Å apart. There, at one mean-value k-point, away from Γ, VASP relaxed seven defect structures with PBEsol, and then, with r²SCAN, the best at each charge that the defect held. A relaxation stops, often at its first step in the second functional, once it is predicted to gain under 4 meV more in the first or 8 meV in the second, and that gain is counted. One that runs out of steps may have up to 50 meV left. The size correction (after Kumagai and Oba) uses a static permittivity of 22 to 27 by axis. Of two sites it is on the one that is lowest at a charge of +2, by 0.01 eV in PBEsol. Its other charges were started only there, and on another site its levels may differ.", "The defect's levels aren't settled, since the perfect crystal itself gains by the distortion that the defect sets off.", "What follows is what came out all the same, and none of it is settled. Started from the distortion around one of the defect's states, the perfect supercell falls by 0.36 eV in PBEsol, and each state's energy may hold a gain of that kind. As the Fermi level rises through the gap, the defect's charge goes from +2 to +1, then 0. (+2/+1) lies 1.93 eV above the valence-band top and 1.25 eV below the conduction-band bottom: its electron traps itself on a single Re (one with 5 O neighbours). That comes from the closed shell's own orbital, counted from the band edge, which avoids the self-interaction that spreads such a carrier. This level moves with that edge, so HSE06's shift is no part of its depth. (+1/0) isn't settled: at a charge of 0, a further electron may well be held like the one before it, but this method can't show by how much. It isn't known whether the defect can turn negative.", "At a charge of +2, its nearest Re (at first 1.92 Å away) moves about 0.1 Å outwards, and its nearest Mg (at first 2.04 Å away) moves about 0.1 Å outwards. At a charge of +1 the defect has the trapped electron. 62% of its orbital is on one Re, with 26% in all on three O nearby. The Re's 5 bonds to O, of 1.77 to 1.88 Å, lengthen by between 0.00 and 0.07 Å.", "Formation energy, not settled: −0.75 eV with the Fermi level in mid-gap (−3.93 eV at the valence-band top and 1.15 eV or less at the conduction-band bottom), under the conditions of growth that favour the defect most, with a chemical potential, counted from the element at 0 K, of −2.41 eV for O, in equilibrium with solid Sr₅Re₂O₁₂ from the Materials Project, solid SrReO₃ (structure by analogy) and solid Sr₂MgReO₆ from the Materials Project. Under the conditions that favour it least, it costs 1.31 eV more. Where the energy is below zero, the defect would form until it had moved the Fermi level.", "At a charge of +1 the defect can capture a hole from the valence-band top, which frees 1.93 eV. Its luminescence isn't settled, since its levels aren't, so these numbers are only for information. The atoms then move, by 2.2 amu^½ Å in mass-weighted distance, and give 0.70 eV to phonons, so the emission peaks at 1.23 eV. Of that relaxation, 0.30 eV is the correction for the cell's size, mostly for the ions' polarisation beyond it. The motion and its forces are only those within the cell. By the forces that set off that motion, the phonons' mean energy is 75 meV, and so the Huang–Rhys factor is 9.3. That makes the band 0.54 eV wide at half its height in the cold, and 0.57 eV at 300 K. The two states' parabolas cross 0.54 eV up, which is the classical barrier to capture without light. Any error in HSE06's gap passes into these energies.", "Another form of this crystal is 3 meV per atom lower, so this one may be unstable to a distortion that this supercell can't hold."]}, "run_times": {"this_property": ["Our DFT code, r²SCAN single point (19 atoms, 49 k-points): 7 s on 4 vCPUs (Intel Xeon).", "Our DFT code, HSE06 single point with band energies (19 atoms, 49 k-points, bands at 3 k-points): 43 s on 16 vCPUs (Intel Xeon).", "Our DFT code, r²SCAN single point with band energies (19 atoms, 108 k-points, bands at 4 k-points): 11 s on 4 vCPUs (Intel Xeon).", "Our DFT code, r²SCAN DFPT Γ-point phonons, permittivity and Born charges with their ground state (19 atoms, 64 k-points, further k-points of its own for the field's response): 39 s on 16 vCPUs (AMD EPYC).", "pydefect, finite-size charge corrections, 10 runs: 2 to 3 s each on 4 vCPUs, summing to 21 s.", "Its runs, timed or not, include those on the perfect crystal, and any on an element, but not those behind its hull of competing phases."]}}